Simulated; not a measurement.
{"formula": "BaSrCuSi3", "space_group": "Fmmm", "property": "electric field gradients and quadrupole couplings", "method": {"name": "r²SCAN", "program": "dft", "known_error": "In our tests on 74 crystals, 83 quadrupole couplings of various elements lay typically 10% from the measured ones, and within 25% four times in five, though small ones can be far off."}, "notes": ["The gradients are for atoms at rest. Vzz is the tensor's principal value of largest size. A coupling is the size of eQVzz/h, for the isotope's tabulated quadrupole moment Q (Stone, IAEA, INDC(NDS)-0833, 2021). A site's number counts its element's sites in the structure's order."], "caution": "Some of these results are doubtful; see the notes after them.", "structure": {"cell": {"a": 8.305, "b": 9.745, "c": 14.239}, "sites": [["Ba", "8h", 0, 0.2459, 0], ["Sr", "8f", 0.25, 0.25, 0.25], ["Cu", "8i", 0, 0, 0.3326], ["Si", "8i", 0, 0, 0.1691], ["Si", "16n", 0.2484, 0, 0.4148]], "relaxed_in": "r²SCAN", "starting_structure": "a calculated one from the Open Quantum Materials Database"}, "values": {"sites": {"Ba": {"Vzz_1e21_V_per_m2": -5.27, "asymmetry": 0.86, "isotope": "137Ba", "quadrupole_coupling_size_MHz": 30.1, "highest_NQR_line_MHz": 16.8}, "Sr": {"Vzz_1e21_V_per_m2": -2.47, "asymmetry": 0.18, "isotope": "87Sr", "quadrupole_coupling_size_MHz": 18.2, "highest_NQR_line_MHz": 3.03}, "Cu": {"Vzz_1e21_V_per_m2": 6.6, "asymmetry": 0.03, "Vzz_axis": "along b", "isotope": "63Cu", "quadrupole_coupling_size_MHz": 35.1, "highest_NQR_line_MHz": 17.6}, "Si1": {"Vzz_1e21_V_per_m2": -2.0, "asymmetry": 0.9}, "Si2": {"Vzz_1e21_V_per_m2": 2.15, "asymmetry": 0.43}}}, "ground_state": {"method": "r²SCAN", "program": "dft", "energy_above_hull_meV_per_atom": 4, "magnetic_order": "none"}, "notes_on_the_results": {"notes": ["By Löwdin's projections, Cu's d orbitals hold 9.72 electrons, and dxy + dx²−y² − (dxz + dyz)/2 − dz² is −0.05, with z along the axis of Vzz. These counts move charge from anions to cations, so they compare only between sites with like neighbours, and to about 0.03 electron. A positive imbalance makes Vzz more positive, but uneven p orbitals, which aren't counted, often outweigh it.", "At Ba, Sr, Si1 and Si2, a coarser mesh of k-points may change the gradient by up to a quarter, or by 0.04 × 10²¹ V/m² where it is small.", "Where the asymmetry is near 1, Vzz's sign and axis say little."]}, "run_times": {"this_property": ["r²SCAN single point with electric field gradients (12 atoms, 720 k-points): 23 s on 16 vCPUs (AMD EPYC).", "r²SCAN single point with electric field gradients (12 atoms, 300 k-points): 20 s on 4 vCPUs (AMD EPYC).", "r²SCAN single point (12 atoms, 300 k-points): 45 s on 4 vCPUs (AMD EPYC).", "Together these used 10 vCPU-minutes."]}}